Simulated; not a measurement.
{"formula": "Sr4Ni3Bi8", "space_group": "P-4m2", "property": "Bader charges", "method": {"name": "r²SCAN+rVV10, with Bader's analysis of the density", "program": "our DFT code", "known_error": "In our tests on over 100 crystals, our DFT code's and VASP's mean charges of an element differed by 0.01 e in the median, and by about 0.3 e at most, in perchlorates, where our DFT code's match a calculation with all the electrons."}, "notes": ["Sites are numbered by element in the order of the structure's list, and are given only where an element's atoms differ by 0.05 e or more.", "A Bader charge is not an oxidation state: in a salt it's usually smaller, and in an alloy it also counts how the atoms share the space.", "Our own script averages the atoms' charges, and gives any maximum of the density on a bond between two like atoms of a non-metal or metalloid to those atoms.", "Electrons between the atoms, as in an electride, count as an atom's unless the density has a maximum there.", "The values leave out spin–orbit coupling."], "values": {"mean_charges_e": {"Sr": 1.37, "Ni": -0.33, "Bi": -0.56}, "charges_of_unlike_sites_e": {"Ni1": -0.28, "Ni2": -0.28, "Ni3": -0.41, "Bi1": -0.57, "Bi2": -0.57, "Bi3": -0.6, "Bi4": -0.49}, "mean_basin_volumes_Å3": {"Sr": 20.2, "Ni": 16.8, "Bi": 37.9}}, "structure": {"cell": {"a": 4.557, "c": 20.895}, "sites": [["Sr", "2g", 0, 0.5, 0.1209], ["Sr", "2g", 0, 0.5, 0.6195], ["Ni", "1a", 0, 0, 0], ["Ni", "1b", 0.5, 0.5, 0], ["Ni", "1c", 0.5, 0.5, 0.5], ["Bi", "2e", 0, 0, 0.2487], ["Bi", "2f", 0.5, 0.5, 0.2512], ["Bi", "2g", 0, 0.5, 0.4465], ["Bi", "2g", 0, 0.5, 0.9389]], "relaxed_in": "r²SCAN+rVV10", "starting_structure": "a calculated one from the Alexandria database"}, "ground_state": {"method": "r²SCAN+rVV10", "program": "our DFT code", "energy_above_hull_meV_per_atom": 94, "magnetic_order": "none"}, "run_times": {"this_property": ["Our DFT code, r²SCAN+rVV10 single point with Bader charges (15 atoms, 256 k-points): 49 s on 16 vCPUs (Intel Xeon)."]}}